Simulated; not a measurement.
{"formula": "Y5HfSb6", "space_group": "C2/m", "property": "electric field gradients and quadrupole couplings", "method": {"name": "r²SCAN+rVV10", "program": "dft", "known_error": "In our tests on 74 crystals, 83 quadrupole couplings of various elements lay typically 10% from the measured ones, and within 25% four times in five, though small ones can be far off."}, "notes": ["The gradients are for atoms at rest. Vzz is the tensor's principal value of largest size. A coupling is the size of eQVzz/h, for the isotope's tabulated quadrupole moment Q (Stone, IAEA, INDC(NDS)-0833, 2021). A site's number counts its element's sites in the structure's order.", "Spin–orbit coupling is left out, which can move the gradients at and beside Hf and Sb. In our tests it moved some heavy elements' by next to nothing, and Bi's in Bi₂Se₃ by over half."], "caution": "Some of these results are doubtful; see the notes after them.", "structure": {"cell": {"a": 7.469, "b": 12.949, "c": 7.472, "beta": 109.49}, "sites": [["Y", "2a", 0, 0, 0], ["Y", "4g", 0, 0.3285, 0], ["Y", "4h", 0, 0.1651, 0.5], ["Hf", "2d", 0, 0.5, 0.5], ["Sb", "4i", 0.2608, 0, 0.7465], ["Sb", "8j", 0.2414, 0.3386, 0.7419]], "relaxed_in": "r²SCAN+rVV10", "starting_structure": "a calculated one from the Alexandria database"}, "values": {"sites": {"Y1": {"Vzz_1e21_V_per_m2": 2.76, "asymmetry": 0.49}, "Y2": {"Vzz_1e21_V_per_m2": -1.47, "asymmetry": 0.01}, "Y3": {"Vzz_1e21_V_per_m2": -0.55, "asymmetry": 0.06}, "Hf": {"Vzz_1e21_V_per_m2": 0.58, "asymmetry": 0.02, "isotope": "177Hf", "quadrupole_coupling_size_MHz": 46.9, "highest_NQR_line_MHz": 10.1}, "Sb1": {"Vzz_1e21_V_per_m2": 3.96, "asymmetry": 0.18, "Vzz_axis": "along its bonds to Hf and Y", "isotope": "121Sb", "quadrupole_coupling_size_MHz": 52.1, "highest_NQR_line_MHz": 15.5}, "Sb2": {"Vzz_1e21_V_per_m2": 3.4, "asymmetry": 0.17, "Vzz_axis": "along its bonds to Hf and Y", "isotope": "121Sb", "quadrupole_coupling_size_MHz": 44.7, "highest_NQR_line_MHz": 13.3}}}, "ground_state": {"method": "r²SCAN+rVV10", "program": "dft", "energy_above_hull_meV_per_atom": 27, "magnetic_order": "none"}, "notes_on_the_results": {"notes": ["By Löwdin's projections, Sb1's p orbital along the axis of Vzz holds 1.31 electrons, and the two across it 1.33 each on average; Sb2's p orbital along the axis of Vzz holds 1.31 electrons, and the two across it 1.33 each on average. These counts move charge from anions to cations, so they compare only between sites with like neighbours, and to about 0.03 electron. In our tests an imbalance of under 0.2 electron followed the gradient poorly.", "At Y1, Y2, Y3 and Hf, a coarser mesh of k-points may change the gradient by up to a quarter, or by 0.04 × 10²¹ V/m² where it is small."]}, "run_times": {"this_property": ["r²SCAN+rVV10 single point with electric field gradients, 2 runs (12 atoms): 19 s (288 k-points) and 49 s (576 k-points) on 16 vCPUs (AMD EPYC).", "r²SCAN+rVV10 single point (12 atoms, 288 k-points): 41 s on 16 vCPUs (AMD EPYC).", "Together these used 29 vCPU-minutes."]}}